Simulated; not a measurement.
{"formula": "CaTiSiO5", "space_group": "C2/c", "property": "the bulk modulus, at the volume where the RPA's energy is least", "method": {"name": "the RPA on the bulk modulus, starting from the crystal as relaxed in r²SCAN", "program": "VASP 6.6.1; our DFT code", "by_quantity": ["bulk modulus: RPA; Reuss's bound; only a stand-in for this quantity"], "in_general": "Exact exchange plus correlation in the random-phase approximation (RPA), on r²SCAN's orbitals (usually PBEsol's with Na), at five volumes, without vibrations. The ground state's method gives the curve's shape. Against measurements listed by Goldzak et al. (2022) and Levämäki et al. (2014), it missed on average by 2% for seven simple insulators, 4% for ten nonmagnetic transition metals and 7% for five soft metals. r²SCAN missed by 3, 8 and 6%. VASP gives the exchange and correlation energies, or our DFT code for a soft metal, and the other repeats them only in a separate check. Our own scripts choose the cells, combine and extrapolate the runs, and fit the curve.", "caveats": ["The error is judged from the energies' scatter and their changes with the settings, and from the error of the volume, on which a modulus depends steeply. It leaves out the RPA's own error."]}, "notes": ["VASP calculated the energy by the RPA, with exact exchange, on r²SCAN's orbitals, at 9.42, 10.41, 11.51, 12.72 and 14.05 Å³ per atom. The cell's shape changes as it does under a slight pressure in r²SCAN. At each volume, r²SCAN relaxed the atoms.", "The exact exchange has a correction for the frozen outer core of Si, from separate runs with and without those shells in the valence.", "The error is judged from the energies' scatter and their changes with the settings, and from the error of the volume, on which a modulus depends steeply. It leaves out the RPA's own error. The calculations went as far as 18 k-points, with reduced cutoffs on the finest mesh."], "structure": {"cell": {"a": 6.574, "b": 8.697, "c": 7.038, "beta": 113.81}, "sites": [["Ca", "4e", 0, 0.3296, 0.25], ["Ti", "4a", 0, 0, 0], ["Si", "4e", 0, 0.681, 0.25], ["O", "4e", 0, 0.0702, 0.25], ["O", "8f", 0.1013, 0.2125, 0.6169], ["O", "8f", 0.1853, 0.4352, 0.9102]], "relaxed_in": "r²SCAN", "starting_structure": "a calculated one from the Materials Project"}, "values": {"bulk_modulus_by_the_RPA_in_GPa": "128 (Reuss's bound; only a stand-in for this quantity)"}, "notes_on_the_results": {"notes": ["Bulk modulus by the RPA: 128 ± 8 GPa, at zero pressure and without vibrations. That is at 11.51 Å³ per atom, where its energy is least.", "From the same cells r²SCAN gives 131 GPa, at its own 11.51 Å³ per atom. The two methods' own moduli differ by no more than the error, so this doesn't settle which is the larger.", "Both methods' values here are for a cell whose shape is free, which is Reuss's bound. This crystal yields unevenly, so in r²SCAN Hill's mean, which a ground state's stiffness gives, is about 4% higher. That difference comes from the definition, and not from the method.", "At those volumes the RPA's energy lies 214, 53, 0, 42 and 166 meV per atom above the lowest of them, and r²SCAN's figures are 221, 51, 0, 44 and 168.", "r²SCAN's curve is scaled and tilted to fit the RPA's energies, which scatter about it by 2.8 meV per atom. The symmetry is kept, so nothing here tests whether the crystal is stable."], "on_the_method": {"uncertainty_of_the_calculation": {"bulk modulus": "7 GPa"}}}, "run_times": {"this_calculation": ["Our DFT code, r²SCAN relaxation in a fixed cell, 9 runs (16 atoms, 245 k-points): from 7 s (1 step) to 46 s (6 steps) on 16 vCPUs, summing to 3.5 min."]}}